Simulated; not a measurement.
{"formula": "MnRuIr2", "space_group": "P4/mmm", "property": "magnetic ground state among collinear orders", "method": {"name": "r²SCAN", "program": "dft", "known_error": "On metals of V to Ni other than oxides and halides in our tests, it told rightly whether a magnet has a net moment or is an antiferromagnet in 82 of 96, made strong magnets' net moments 14% too large on average, and gave moments to 13 of 22 that have no magnetic order. Its competing phases and elements may have used any of our builds. Put on one zero, their energies agreed within 0.13 meV per atom in nine of ten, but about one magnetic run in fifty ended in another state."}, "notes": ["The moments are spins alone, and a site's is that within a sphere whose radius is about 0.4 of its atom's shortest bond.", "The values with spin–orbit coupling rest on a further run, with no atom moved and the spins started along c. All the others leave it out.", "Plain r²SCAN's moments in the antiferromagnetic metals that we tested were about right where the measured ones are large, but 1 to 2 μB too high where those are about 2 μB or less. Plain r²SCAN also gives moments, small or large, to many metals that have no magnetic order."], "caution": "Some of these results are doubtful; see the notes after them.", "structure": {"cell": {"a": 3.822, "c": 3.766}, "sites": [["Mn", "1a", 0, 0, 0], ["Ru", "1c", 0.5, 0.5, 0], ["Ir", "2e", 0, 0.5, 0.5]], "relaxed_in": "r²SCAN", "starting_structure": "a calculated one from the Alexandria database"}, "values": {"magnetic_order": "antiferromagnetic", "kind_of_order_is_decided_in_this_method": false, "net_moment_μB_per_formula_unit": 0.0, "site_moments_μB": {"Mn": [3.28, -3.28], "Ru": [0.7, -0.7], "Ir": [0.34, -0.34, 0.0]}, "with_spin_orbit": {"sizes_of_spin_moments_μB": {"Mn": 3.28, "Ru": 0.66, "Ir": {"from": 0.0, "to": 0.33}}}, "without_it_on_the_same_k_points": {"sizes_of_spin_moments_μB": {"Mn": 3.28, "Ru": 0.7, "Ir": {"from": 0.0, "to": 0.34}}}, "list_of_orders": [{"order": "parallel spins on Mn with Ru opposed", "energy_meV_per_magnetic_atom": 0}, {"order": "the ground state's order (spins opposed in half of the Mn–Mn pairs at 3.77 Å and none at 3.82 Å)", "energy_meV_per_magnetic_atom": 0.5}, {"order": "spins opposed in all of the Mn–Mn pairs at 3.77 Å and none at 3.82 Å", "energy_meV_per_magnetic_atom": 101}, {"order": "spins opposed in none of the Mn–Mn pairs at 3.77 Å and half at 3.82 Å", "energy_meV_per_magnetic_atom": 161}]}, "ground_state": {"method": "r²SCAN", "program": "dft", "energy_above_hull_meV_per_atom": 93}, "notes_on_the_results": {"notes": ["By their coarse meshes of k-points, the list's energies can be several meV off.", "The magnetic order is undecided, since the lowest states are too close to rank with confidence. One of them has a net moment of 1.5 μB per formula unit, and the values are for another. Spins are opposed in half of the Mn–Mn pairs at 3.77 Å and in none at 3.82 Å. The spins form (001) layers 3.8 Å apart, two up and two down.", "This is the lowest state found from eight collinear starts. The list's distances and energies, per Mn, are from rougher runs with fewer k-points, on the structure relaxed from parallel spins. With the two compared states relaxed and with the full k-points, this state lies 2.4 meV per Mn below the state whose large Mn spins are parallel. The list leaves out further states, from +175 up.", "In its magnetic order, a distortion shifts atoms by up to 0.01 Å, which is averaged out in the structure that is given."]}}